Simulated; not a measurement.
{"film": "amorphous In–Si oxide (In:Si = 5:1)", "defect": "one added H", "series": "Added H atoms in amorphous In–Si oxide (In:Si = 5:1), from site to site", "method": "Plane-wave PAW DFT in our DFT code, at the one k-point (¼, ¼, ¼) and at the film's own fixed lattice. r²SCAN found the structures, with the middle of a smooth cutoff at 330 eV in the searches and then at 540 eV. HSE06, DD-PBE0 and HISS are single points at those structures, at 510 eV. DD-PBE0 has 1/ε∞ = 0.274 of exact exchange, by the film's calculated ε∞, and HISS is a double range-separated hybrid. An even number of electrons was relaxed without spin, and then tested for a lower magnetic state in r²SCAN, but in the hybrids only at saddles with a narrow gap. \"HSE06, relaxed\" is no single point, but has each structure converged again in HSE06. At each charge DFT relaxed starting structures about the site, and for a full shell that stayed there a learned potential proposed more. The lowest form at the site was taken, which needn't be the lowest in the cell. Where hops were searched, it then settled, step by step, into any lower minimum that it reaches with its electrons kept, either over less than 0.2 eV or, if that minimum is no hop away, by a way no higher than its lowest hop. Values are for the settled form unless they say otherwise. H was searched throughout one sphere, of radius 3.5 Å about an O, so its forms lie at different places. At +1 it's a hydroxyl. At −1 it was searched as H⁻ on metal, and separately as a hydroxyl beside two electrons that metals trap within 4.2 Å of the H, and a level takes the lower of those in each method unless it says otherwise. That second search mostly began by drawing two metals together as the O between them made way, or by making room for a lone pair on any Sn, Sb or Ge. It had no learned potential, hops or settling, so how fast its form arises is unknown, and charge 0 wasn't started from it. A formation energy has the Fermi level at the conduction edge, counts O from ½O₂ and H from ½H₂ at rest, and has Kumagai and Oba's correction for a charge's images. A level (q/q′) is the Fermi level at which those charges tie. Levels are counted from the same method's conduction edge in the perfect cell, with its atoms at rest, so a negative one is in the gap and a positive one in the band. That edge is at Γ, from a 2×2×2 mesh. Electrons that spread over more than a quarter of the atoms are the band's, and give no value. Atoms' shares and charges, lengths and harmonic wavenumbers are r²SCAN's. A free energy adds the ideal gas and three modes for each atom that comes or goes, and no other change in the film's vibrations or edges. To see whether the glass itself had relaxed, each full shell's form was undone, with any missing O put back in the best of up to 25 holes. A form one hop away wasn't, and may include such a gain. It's the end of one of the lowest few hops, and others may end lower. A metal counts as bonded to O and to H within 2.65 and 2.45 Å for In and 2.15 and 1.95 Å for Si. A bond to O is broken or made if it passes that by 0.15 Å on both sides. Coordinates are in Å from the O, the vacant site, the H or the middle of two H.", "film's_making": "The film is modelled by 6 cubic and periodic cells of 155 atoms, with no surface and no hydrogen of their own. They're fully oxidised (In at +3, Si at +4), so no cation dopes them, and they have no carriers. A learned potential cooled each from a melt, at 30 K/ps from 1,900 to 700 K, at no pressure. Its cations began mixed at random, and cells so small can't show whether they would separate. r²SCAN relaxed the cells to zero pressure, though a cube keeps a shear stress, mostly of 1 to 2 GPa, and aged them: it put a vacancy (neutral, and +2) or a proton at each O, or a hydride beside each metal atom, relaxed, undid that and relaxed again, and kept forms that were over 0.04 eV lower with no O–O or metal–metal bond. A wider search can still find lower ones. A sputtered or ALD film isn't made so, and its structure may differ.", "known_errors": "A random sample of defects was repeated, across some tens of amorphous oxides of In or Sn with various other cations. At the same structures, 34 r²SCAN levels differed in VASP by 0.03 eV, and 70 formation energies by 0.05 (root mean squares; 2 and 4% of the gap). From each method's conduction edge, 136 levels lay on average 0.53 eV higher in r²SCAN than in the RPA with G₀W₀'s edge, and 0.38 higher in HSE06 (20 and 14% of G₀W₀'s gap). DD-PBE0's and HISS's differed from the RPA's by 2 and 4% of it (root mean squares), though their gaps are 19 and 23% wider. None of those was a one-electron level, or that of a hydroxyl's own search. At 16 sites in ten oxides with other cations than In, Ga and Zn, about 50% more starts were added to r²SCAN's search for a hydroxyl at −1. Fourteen kept their energy within 0.05 eV. One came out 0.09 eV higher, and one 0.74 lower, which lowers its level by about a third of r²SCAN's gap. The following tests are of the same methods in amorphous In–Ga–Zn oxides. At 34 sites r²SCAN's search was repeated with twice the effort and another seed. Of their 60 forms, 49 kept their energy within 0.05 eV. Seven came out lower, by up to 0.4 eV (about 30% of r²SCAN's gap), and four higher, by up to 0.75. Forms in five compositions were relaxed again in cells eight times as large, in r²SCAN at the lower cutoff and with no new search. Some bare vacancies then gave their electrons to the band, and fell by 0.4 to 1.5 eV (30% of r²SCAN's gap or more), so the small cell can hold forms that a film wouldn't. They were all three neutral ones whose filled level lay within 0.3 eV of the conduction edge, three of 13 from there to 0.7, and seven of nine at +1 within 0.6, but none of 13 deeper forms. With electrons kept at the defect, 39 levels moved by 0.05 eV (root mean square; 4% of that gap), and 81 formation energies by 0.06, but 20 others, in which more than five atoms move over 0.5 Å, by 0.18 (15%). Those tests were made before the hydroxyl was searched at −1. With about twice the starts its energy stayed within 0.05 eV at 17 of 24 sites, fell at six, by up to 0.3 eV (about 25% of r²SCAN's gap), and rose at one, by 0.4. A site then also starts from the whole cell's other minima, which lowered about one in eight, by a median of 0.3 eV and up to 1.2. Others may be missed by as much. In cells eight times as large, 20 forms with two electrons trapped beside one H were relaxed again too. Five of the nine whose filled level lay over r²SCAN's conduction edge or within 0.3 eV of it gave them to the band, but none of 11 deeper ones. With their electrons kept, their levels moved by 0.05 eV (root mean square; 3% of r²SCAN's gap). With the hydroxyl, 13 r²SCAN levels differed in VASP by 0.02 eV (2% of the gap), and 11 lay on average 0.57 eV over the RPA's, HSE06's 0.36 over, DD-PBE0's 0.04 under and HISS's 0.06 over (19, 12, 1 and 2% of G₀W₀'s gap). The correction for images puts its whole charge at the H, which by a model of two point charges lowers its level by about 0.02 eV.", "lab_check": "Nothing that this method gives for defects in this film has been checked against measurements. Against six measured amorphous oxides with Sn or Mg, HSE06's gaps were on average 31% too narrow, and HISS's and DD-PBE0's 12 and 15% off (root mean squares). What follows is of the same method in oxides of In, Ga and Zn alone. We found no measured thermodynamic level or formation energy of this defect in an amorphous film, so those and their trends with composition are unchecked. r²SCAN and HSE06 make H a shallow donor in crystalline ZnO, In₂O₃ and β-Ga₂O₃, as H or muonium is observed to be, while DD-PBE0 and HISS put its (+1/−1) level 0.3 eV under β-Ga₂O₃'s conduction edge. In dense amorphous InGaZnO₄ each method makes the lowest H⁺ stabler than the lowest H⁻ up to the conduction edge, in all eight cells, and in HSE06 no neutral atom was stable at any of 58 sites, as measured carriers and muons imply. A hydroxyl beside two trapped electrons, which was searched after that check, is stabler than the cell's lowest H⁺ at the edge in one of them in DD-PBE0 and HISS, and in none in r²SCAN or HSE06. With no bar set, H⁻'s filled level there (at the 50 or so sites where it stood out from the valence band) was on average 27% shallower in HSE06 than a measured state that grows with H but may be OH's, and 3 to 6% deeper in HISS and DD-PBE0. Five of hydrogen's harmonic wavenumbers in crystalline ZnO and In₂O₃ were 5.3% from measured ones in r²SCAN (root mean square, with the stretches' anharmonicity taken out), which just misses our bar of 5%. HSE06's gap of amorphous InGaZnO₄ is 21% under measured ones, and DD-PBE0's and HISS's are 8 to 9% over.", "cell": {"atoms": "In50 Si10 O95", "side_Å": 12.66, "film's_density_g/cm³": 6.14}, "site": "cell 4, site 80, an O that was chosen at random, apart from its cell's others", "cell's_gap_eV": {"r²SCAN": 1.21, "HSE06": 2.25, "DD-PBE0": 3.18, "HISS": 3.22, "HSE06, relaxed": 2.38}, "calculated_static_permittivity_in_the_correction": 13.7, "charges": [{"charge": "+1", "starting_structures": "59, of which 20 went to another place or bonding", "hydrogen_is": "a hydroxyl", "hydrogen": [{"nearest_O_Å": 0.969, "next_O_Å": 2.21, "between_those_O_Å": 2.81, "nearest_O's_metals": "In at 2.19 Å (6 O), In at 2.27 Å (6 O), In at 2.30 Å (6 O)", "Bader_charge_e": 0.57}], "from_the_chosen_site_Å": 3.21, "film's_change": {"furthest_move": "In by 1.11 Å", "move_over_0.5_Å": "2 In", "bonds_broken": "1 In–O", "bonds_made": "2 In–O"}, "atoms_within_3.5_Å_xyz": "H 0.00 0.00 0.00; O 0.19 -0.62 0.72; O -2.02 0.02 -0.90; In -1.86 -1.57 0.47; In 1.43 -2.19 -0.17; O -0.68 -2.43 -1.28; In 1.56 0.12 2.41; In 1.14 2.71 -0.57; O 2.36 1.61 0.97; O 2.29 -1.12 -1.66; O 0.29 -0.05 -3.09; In -1.57 -0.98 -2.66; O -0.42 2.38 -2.21; O 0.18 1.64 2.84; O 2.78 -1.31 1.41; O 2.04 1.74 -2.19; O -2.28 -0.96 2.45", "H's_wavenumbers_cm⁻¹": [3690, 874, 670], "formation_energy_eV": {"r²SCAN": -1.0, "HSE06": -1.05, "DD-PBE0": -0.7, "HISS": -0.89, "HSE06, relaxed": -0.94}, "of_which_the_images'_correction_in_r²SCAN_eV": 0.11, "a_lower_form_one_hop_away": {"hop": "the proton moves to another O", "barrier_in_r²SCAN_eV": 0.86, "formation_energy_eV": {"r²SCAN": -1.38, "HSE06": -1.19, "DD-PBE0": -0.8, "HISS": -0.8, "HSE06, relaxed": -1.1}}, "to_add_for_a_free_energy_eV": {"for its H, against 0.05 bar of H₂": {"100 °C": 0.44}}}, {"charge": "0", "searched_without": "any start from the hydroxyl beside trapped electrons, which with one electron may be a form too, and the lowest", "starting_structures": "2, of which 1 trapped their charge elsewhere in the film and 1 gave electrons to the conduction band", "no_form": "r²SCAN found none here, and the hybrids weren't tried."}, {"charge": "−1", "searched_as": "H⁻ on metal", "starting_structures": "45, of which 18 gave electrons to the conduction band and 1 went to another place or bonding", "hydrogen_is": "H on metal", "hydrogen": [{"nearest_O_Å": 2.471, "its_metals": "In at 1.75 Å (4 O), In at 2.09 Å (6 O)", "Bader_charge_e": -0.4}], "from_the_chosen_site_Å": 2.46, "film's_change": {"furthest_move": "In by 0.49 Å", "bonds_broken": "2 In–O", "bonds_made": "2 In–O"}, "atoms_within_3.5_Å_xyz": "H 0.00 0.00 0.00; In 1.74 0.15 -0.12; In -1.75 0.17 -1.12; O -1.93 1.20 0.96; O -1.39 -1.86 -1.12; O 0.18 0.51 -2.60; O 1.48 -2.17 0.53; O 1.51 2.19 0.70; O 1.36 -0.09 2.69; O -1.48 2.32 -1.39; In -0.47 -3.12 0.30; In -0.42 2.97 1.07; O 2.72 0.12 -2.05", "H's_wavenumbers_cm⁻¹": [1695, 732, 697], "highest_filled_Kohn–Sham_level_with_over_8%_on_H,_where_near_or_over_the_valence_edge_eV": {"r²SCAN": -1.3, "HSE06": -2.18, "DD-PBE0": -3.08, "HISS": -3.02, "HSE06, relaxed": -2.25}, "formation_energy_eV": {"r²SCAN": 0.96, "HSE06": 0.82, "DD-PBE0": 0.4, "HISS": 0.38, "HSE06, relaxed": 0.78}, "of_which_the_images'_correction_in_r²SCAN_eV": 0.1, "to_add_for_a_free_energy_eV": {"for its H, against 0.05 bar of H₂": {"100 °C": 0.31, "250 °C": 0.43}}}, {"charge": "−1", "searched_as": "a hydroxyl beside two trapped electrons", "starting_structures": "91, of which 39 gave electrons to the conduction band, 26 went to another place or bonding and 6 trapped their charge elsewhere in the film", "hydrogen_is": "a hydroxyl", "hydrogen": [{"nearest_O_Å": 0.978, "next_O_Å": 2.1, "between_those_O_Å": 2.71, "nearest_O's_metals": "Si at 1.68 Å (4 O), In at 2.30 Å (6 O)", "Bader_charge_e": 0.64}], "trapped_electrons": {"of_the_highest_filled_level": "In with 4 O has 20% (and gains 0.57 e), In with 4 O has 18% (and gains 0.54 e)", "closest_of_those_metals": "In–In at 2.72 Å, against 4.07 in the perfect film"}, "from_the_chosen_site_Å": 3.48, "film's_change": {"furthest_move": "In by 1.41 Å", "move_over_0.5_Å": "1 In", "bonds_broken": "4 In–O", "bonds_made": "3 In–O"}, "atoms_within_3.5_Å_xyz": "H 0.00 0.00 0.00; O -0.01 0.76 -0.62; O -1.76 -0.50 1.04; O 1.34 -0.72 1.47; Si 0.67 0.63 -2.15; In -2.21 1.32 -0.23; O 0.12 -2.53 -0.56; O 1.74 -0.56 -1.99; In 2.16 -1.69 -0.20; In 1.81 1.29 1.92; In -1.25 -2.49 1.11; O -1.66 2.14 1.64; O 2.82 1.52 -0.09; O -0.36 0.21 -3.29; O 1.37 2.06 -2.44", "H's_wavenumbers_cm⁻¹": [3499, 972, 660], "trapped_electrons'_Kohn–Sham_level_eV": {"r²SCAN": -0.18, "HSE06": -0.71, "DD-PBE0": -1.53, "HISS": -1.2, "HSE06, relaxed": -0.89}, "formation_energy_eV": {"r²SCAN": 0.99, "HSE06": 0.7, "DD-PBE0": 0.3, "HISS": 0.35, "HSE06, relaxed": 0.66}, "of_which_the_images'_correction_in_r²SCAN_eV": 0.1, "to_add_for_a_free_energy_eV": {"for its H, against 0.05 bar of H₂": {"100 °C": 0.43}}, "relaxed_at_+1,_in_r²SCAN_at_the_lower_cutoff": {"over_the_form_given_at_+1_eV": 0.17, "film's_furthest_atom_from_its_first_place_Å": 0.86}}], "level_(+1/−1)_from_the_conduction_edge_eV": {"r²SCAN": 0.98, "HSE06": 0.87, "DD-PBE0": 0.5, "HISS": 0.62, "HSE06, relaxed": 0.8}, "that_level_with_each_form_at_−1_eV": {"searched as H⁻ on metal": {"r²SCAN": 0.98, "HSE06": 0.93, "DD-PBE0": 0.55, "HISS": 0.64, "HSE06, relaxed": 0.86}, "searched as a hydroxyl beside two trapped electrons": {"r²SCAN": 1.0, "HSE06": 0.87, "DD-PBE0": 0.5, "HISS": 0.62, "HSE06, relaxed": 0.8}}, "that_level_with_the_lower_forms_one_hop_away_eV": {"r²SCAN": 1.17, "HSE06": 0.94, "DD-PBE0": 0.55, "HISS": 0.57, "HSE06, relaxed": 0.88}, "stable_charge_at_the_conduction_edge,_before_any_hop": {"r²SCAN": "+1", "HSE06": "+1", "DD-PBE0": "+1", "HISS": "+1", "HSE06, relaxed": "+1"}, "those_methods_agree_on_it": true, "notes": ["At charge +1, the film doesn't go back once the defect is undone, but in r²SCAN stays 0.08 eV over where it began.", "In the second form at −1, in r²SCAN, the highest filled level lies over the conduction edge or within 0.3 eV of it, so in a larger cell the band may take its electrons.", "In the second form at −1, a start whose charge was trapped further off, and so doesn't count as this defect's, lay 0.9 eV lower in the search."], "note_on_the_runs": "A run of rough relaxations has up to four, with the time of all and the steps of the longest.", "run_times": ["rough r²SCAN relaxations of a search, in our DFT code, 58 runs (155 to 156 atoms): 63 to 3,532 s each on 4 vCPUs (AMD EPYC, AMD EPYC 9755, Intel Xeon).", "relaxations with a learned potential, and not DFT, 2 runs (156 atoms): 6 to 8 s each on one shared H100.", "r²SCAN relaxation and single point, in our DFT code, 5 runs (155 to 156 atoms): 209 to 329 s each on 8 vCPUs (AMD EPYC, AMD EPYC 9755, Intel Xeon).", "single points in HSE06, DD-PBE0, HISS, with the search for lower states, in our DFT code, 4 runs (155 to 156 atoms): 35 to 38 s each on one H100.", "HSE06 relaxation and single point, in our DFT code, 4 runs (155 to 156 atoms): 20 to 30 s each on one H100.", "r²SCAN force constants by finite differences, in our DFT code, 3 runs (156 atoms): 194 to 432 s each on 8 vCPUs (AMD EPYC 9755, Intel Xeon).", "the molecule H₂ in each method, in our DFT code (2 atoms): 158 s on 8 vCPUs (AMD EPYC).", "single points in r²SCAN, HSE06, DD-PBE0, HISS, with the search for lower states, in our DFT code (155 atoms): 109 s on one H100.", "single points in HSE06, with the search for lower states, in our DFT code (155 atoms): 34 s on one H100."]}